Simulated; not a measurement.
{"formula": "Cs2SrCd2S4", "space_group": "C2/m", "property": "orbital make-up of the electronic states", "method": {"name": "r²SCAN+rVV10, with Löwdin's projections of the states", "program": "our DFT code", "known_error": "In our tests on 61 crystals, our DFT code and VASP agreed within 0.05 eV on a centre and 1 point on a share nine times in ten, but another choice of orbitals often changes a share by 10 to 60% of itself, and typically moves a centre by 0.1 eV, or by 0.3 for an early metal's d and 0.7 for a metal's p."}, "notes": ["Our DFT code projects the states on free atoms' orbitals, made orthogonal by Löwdin's method, and our own script averages over energy, so counts and shares are approximate.", "A shell's centre is the mean energy of the middle 80% of its filled states, over all its element's atoms, and its marks are the means around their 10% and 90% points. Its count includes its share of the bonds, so a formally empty shell has one too.", "In our tests against measurement (in arXiv:1505.05245 and arXiv:2007.11150), r²SCAN put the d states of Zn and Cd 1.6 to 3.2 eV too high.", "Energies are from the valence-band top, and states are counted down to −17 eV. A shell may have gaps between its marks, so its centre is a mean and needn't be a level. Weight in a distant band can pull a mark far out, and the centre too.", "The shares of the highest filled and the lowest empty state are means over any states that are degenerate with them. Those within 0.3 eV can differ, since a flatter band nearby can outweigh that state.", "The empty d shell of Sr is projected on for the shares, and not for the counts.", "The empty d shell of Cs isn't projected on, so the other atoms' shares take in part of that weight.", "The d shell of Sr is wide enough to take in part of the neighbours' states, so its weight in the filled states can be too high.", "These states are calculated without spin–orbit coupling, which would split Cs 5p.", "The remaining notes are on the crystal's structure and ground state.", "The gap in r²SCAN+rVV10 is typically 20 to 30% too narrow, by our tests."], "caution": "Some of these results are doubtful; see the notes after them.", "structure": {"cell": {"a": 16.247, "b": 4.286, "c": 8.155, "beta": 108.84}, "sites": [["Cs", "4i", 0.1272, 0, 0.5424], ["Sr", "2a", 0, 0, 0], ["Cd", "4i", 0.3302, 0, 0.0255], ["S", "4i", 0.2043, 0, 0.1656], ["S", "4i", 0.4788, 0, 0.2352]], "relaxed_in": "r²SCAN+rVV10", "starting_structure": "a calculated one from the Alexandria database"}, "values": {"filled_shells": {"Cs 5p": {"electrons_per_atom": 6.0, "centre_eV": -7.89, "lower_mark_eV": -8.2, "upper_mark_eV": -7.5}, "Cd 4d": {"electrons_per_atom": 10.0, "centre_eV": -7.79, "lower_mark_eV": -8.1, "upper_mark_eV": -7.5}, "S 3p": {"electrons_per_atom": 5.3, "centre_eV": -1.42, "lower_mark_eV": -3.7, "upper_mark_eV": -0.4}}, "shares_within_0.3_eV_of_the_valence_band_top_percent": {"S 3p": 94, "Cd 4d": 1, "Sr 4d": 1, "the rest": 3}, "shares_within_0.3_eV_of_the_conduction_band_bottom_percent": {"S 3p": 17, "Sr 4d": 4, "the rest": 79}, "shares_of_the_highest_filled_state_percent": {"S 3p": 95, "Cd 4d": 1, "the rest": 4}, "shares_of_the_lowest_empty_state_percent": {"S 3p": 13, "Sr 4d": 4, "the rest": 84}}, "ground_state": {"method": "r²SCAN+rVV10", "program": "our DFT code", "energy_above_hull_meV_per_atom": 5, "magnetic_order": "none"}, "notes_on_the_results": {"notes": ["The highest energy at which Cs 5p holds most of the states is −8.15 eV, with no empty range between that and the next filled states.", "The rest of the states lies in shells that aren't named, such as most elements' outer s, or in no orbital, as between the atoms. At the conduction-band bottom it is so large that the named shells are a poor description. Most metals' empty p shells aren't projected on, so their neighbours' counts and shares take in part of that weight."]}, "run_times": {"this_property": ["Our DFT code, r²SCAN+rVV10 single point with density of states, 2 runs (9 atoms, 144 k-points, 1,372-point k-mesh for the density of states): 27 to 31 s each on 16 vCPUs (AMD EPYC).", "Of these, the runs added for the analysis of the shells (methods run: r²SCAN+rVV10) used 7.2 vCPU-minutes.", "Of these, the runs added for the analysis of the band edges (methods run: r²SCAN+rVV10) used 8.3 vCPU-minutes.", "A calculation may also rest on runs that weren't added for it."]}}